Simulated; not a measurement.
{"formula": "FeNiPt2", "space_group": "Pmmm", "property": "magnetocrystalline anisotropy and orbital moments", "method": {"name": "r²SCAN with spin–orbit coupling, in the projected form, by second variation, summed by tetrahedra", "program": "dft", "known_error": "On 20 ferromagnetic metals in our tests, given their measured structures and orders, it had the measured easy direction for 16 and the anisotropy constant within a factor of two for 10, but another order can reverse its sign. r²SCAN has no unique form for spins that can tilt. On 60 random magnets with small cells, in the DFT code but with smearing, older PAW data and coarser k-meshes, the spin–orbit part in its multicollinear form, which we trust less, differed from the projected form's by a median of 21%, and had the other sign for 6. In the projected form, second variation came within 10% of self-consistent runs for 56 of the 58 of those that had both."}, "notes": ["The anisotropy field is 2K/M, the magnetic hardness is √(K/μ₀M²), and the bound on the energy product is for a coercivity as large as that field.", "With so heavy an element, second variation can be a third off a self-consistent result.", "The anisotropy is for 0 K, and includes the dipolar energy. We haven't tested the orbital moments against measurements.", "The remaining notes are on the crystal's structure and ground state.", "r²SCAN puts the magnetic metals Cr, Fe and Co too low in energy beside many of their compounds, so one that has been made can seem unstable, most of all where that element is among its competing phases.", "r²SCAN can give a metal moments that are too large, or that the real one lacks, and can choose the wrong order."], "caution": "The crystal's structure or ground state is in some doubt; see the notes after the results.", "values": {"anisotropy_constant_MJ_per_m3": 6.44, "anisotropy_energy_meV_per_magnetic_atom": 1.1, "easy_axis": "b", "direction_is_clear_of_the_k_point_error": true, "anisotropy_field_T": 15, "magnetic_hardness_parameter": 2.67, "bound_on_the_energy_product_kJ_per_m3": 226, "spin_magnetisation_T": 1.07, "orbital_moments_μB": {"spins along b": {"Fe": 0.064, "Ni": 0.059, "Pt": 0.083}, "spins along c": {"Fe": 0.084, "Ni": 0.041, "Pt": 0.091}}}, "structure": {"cell": {"a": 2.72, "b": 3.633, "c": 5.478}, "sites": [["Fe", "1a", 0, 0, 0], ["Ni", "1c", 0, 0, 0.5], ["Pt", "2t", 0.5, 0.5, 0.2536]], "relaxed_in": "r²SCAN", "starting_structure": "a calculated one from the Alexandria database"}, "ground_state": {"method": "r²SCAN", "program": "dft", "energy_above_hull_meV_per_atom": 38, "magnetic_order": "ferromagnetic"}, "notes_on_the_results": {"notes": ["Spin–orbit coupling is added to the collinear state by second variation. In r²SCAN the spin moments within atomic spheres are Fe 3.39, Ni 0.96, Pt 0.40 μB. The magnetic atoms are taken to be those of Fe and Ni.", "The easiest direction is b. Spins along c cost 1.09 meV per magnetic atom more, and along a, the hardest, 1.11. The barrier between the first two is K = 6.44 MJ/m³, to within about 0.18 from the k-points and how they are summed.", "In meV per magnetic atom, the energy along c less that along b is made of +1.09 from spin–orbit coupling in second variation with smearing, +0.00 from removing the smearing and +0.00 from the dipolar fields between the atoms (without a sample's shape). Half the change in each element's spin–orbit energy is Fe −0.37, Ni +0.03, Pt +1.31. That splits what two elements cause together equally between them, and would add up to the first part if second order were exact.", "Orbital moments are means over a site's atoms, projected on orthogonalised (Löwdin) atomic orbitals, in second variation, and positive where parallel to the atom's spin.", "The dipolar part is summed over the spin density of the run without spin–orbit coupling. It leaves out each atom's field on itself, taking an atom to be all the points that lie nearest to it.", "In its projected form, r²SCAN sees the spin density only along the direction that is being tested, so a tilt of the spins away from that direction has no exchange field.", "The finest k-mesh has 24,192 points. The directions' energies are summed on it by tetrahedra, which have no smearing but converge more slowly with the k-mesh. The density, the spin and orbital moments and the elements' shares have a Gaussian smearing of 0.1 eV. The PAW data and the cutoff, of 627 eV, are the defaults of the DFT code.", "The remaining notes are on the crystal's structure and ground state.", "The crystal lies 38 meV per atom above another structure of this formula, one from the Materials Project in space group P4/mmm."]}, "run_times": {"this_property": ["r²SCAN single point (4 atoms, 896 k-points, spin-polarised): 27 s on 4 vCPUs (Intel Xeon).", "NumPy and SciPy, dipolar sum over the spin density: 2 s on 4 vCPUs (Intel Xeon).", "r²SCAN single point with force-theorem magnetic anisotropy, continued from the converged state, 2 runs (4 atoms, 896 k-points, spin-polarised): 3.1 min (7,168-point k-mesh for the non-self-consistent bands) and 6.9 min (24,192-point k-mesh for the non-self-consistent bands) on 4 vCPUs (Intel Xeon).", "Together these used 42 vCPU-minutes."]}}